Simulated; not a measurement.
{"formula": "Ba3SrSi2", "space_group": "Pmc2_1", "property": "relaxed structure and formation energy", "method": {"name": "r²SCAN", "program": "dft", "known_error": "On alloys and other crystals with few anions or none in our tests, it missed measured formation enthalpies by 0.05 eV per atom and volumes by 1.5% on average. Its competing phases and elements may have used one too. Put on one zero, their energies agreed within 0.13 meV per atom in nine of ten, but about one magnetic run in fifty ended in another state."}, "notes": ["A learned potential took the relaxation's first steps, and DFT finished it. No distortion of lower symmetry was looked for, except any that an order of spins or orbitals brings, so the crystal may be unstable against one.", "The hull is built from a list of measured and predicted phases of these elements, in the same method. Most of those were relaxed by a learned potential and then loosely by DFT, which in a few left the potential's cell as it was.", "A label such as Ba1 counts that element's sites, in the structure's order.", "Our list of phases has no other structure of this formula, so none was compared."], "caution": "Some of these results are doubtful; see the notes after them.", "values": {"formation_energy_eV_per_atom": -0.428, "energy_above_hull_meV_per_atom": 34, "cohesive_energy_eV_per_atom": 3.3, "band_gap_eV": 0.41, "gap_is_direct": true, "least_direct_gap_eV": 0.41, "density_g_per_cm3": 4.1, "volume_Å3_per_atom": 37.48, "magnetic_order": "none", "dimensions_of_bonding": 3, "is_polar": true, "nearest_neighbours_Å": {"Ba–Si": 3.27, "Sr–Si": 3.27}, "neighbours": {"Ba1": "5 Si (1 at 3.32, 2 at 3.51 and 2 at 4.09 Å) and 5 Ba (2 at 3.92, 2 at 3.97 and 1 at 3.99 Å)", "Ba2": "4 Si (1 at 3.27, 1 at 3.37 and 2 at 3.38 Å), 4 Sr (2 at 3.92 and 2 at 3.96 Å) and 3 Ba (1 at 3.99 and 2 at 4.01 Å)", "Ba3": "4 Si (1 at 3.34, 1 at 3.36 and 2 at 3.39 Å), 6 Ba (2 at 3.92, 2 at 3.97 and 2 at 4.01 Å) and 2 Sr at 3.94 and 4.34 Å", "Sr": "3 Si (1 at 3.27 and 2 at 3.49 Å) and 8 Ba at 3.92 to 4.35 Å [2 more Si at 4.10 Å]", "Si1": "5 Ba at 3.27 to 3.39 Å and 2 Sr at 3.49 Å [2 more Sr at 4.10 Å]", "Si2": "1 Sr at 3.27 Å and 8 Ba (6 at 3.34 to 3.51 and 2 at 4.09 Å)"}, "lowest_mixture_of_other_formulas": [{"formula": "Ba2Si", "space_group": "Pnma", "share_of_atoms": 0.5, "formation_energy_eV_per_atom": -0.448, "structure_is_from": "the Materials Project"}, {"formula": "BaSrSi", "space_group": "Pnma", "share_of_atoms": 0.5, "formation_energy_eV_per_atom": -0.475, "structure_is_by_analogy": true}], "energy_above_that_mixture_meV_per_atom": 34}, "structure": {"cell": {"a": 5.372, "b": 10.114, "c": 8.278}, "sites": [["Ba", "2a", 0, 0.0798, 0], ["Ba", "2a", 0, 0.3345, 0.3673], ["Ba", "2b", 0.5, 0.1685, 0.6642], ["Sr", "2b", 0.5, 0.4166, 0.0308], ["Si", "2a", 0, 0.3514, 0.7741], ["Si", "2b", 0.5, 0.1528, 0.2586]], "relaxed_in": "r²SCAN", "before_relaxation": {"source": "a calculated one from the Alexandria database", "space_group": "Pmc2_1", "cell": {"a": 5.364, "b": 10.161, "c": 8.338}, "sites": [["Ba", "2a", 0, 0.0814, 0], ["Ba", "2a", 0, 0.3344, 0.3712], ["Ba", "2b", 0.5, 0.1695, 0.6646], ["Sr", "2b", 0.5, 0.4155, 0.0345], ["Si", "2a", 0, 0.3535, 0.7761], ["Si", "2b", 0.5, 0.1507, 0.2611]]}}, "notes_on_the_results": {"notes": ["With a gap as narrow as this crystal's, r²SCAN can put the wrong valley lowest, as it does in Ge.", "The formation energy is relative to bcc Ba, fcc Sr (ferromagnetic in r²SCAN, unlike the real metal; the moments lower it by about 8 meV per atom) and diamond Si.", "The relaxed crystal is itself among the listed phases, one from Alexandria.", "No moments survive from a start with parallel spins.", "The band gap is direct, at Γ.", "In r²SCAN, a gap as narrow as this crystal's is often half the real one, or less."]}, "run_times": {"relaxation_and_ground_state": ["The learned potential PET-MAD, first guess at the structure, which DFT may not use (12 atoms): 13 s on 4 vCPUs (AMD EPYC).", "r²SCAN single point (12 atoms, 24 k-points, spin-polarised): 27 s on 4 vCPUs (AMD EPYC).", "r²SCAN relaxation, 2 runs (12 atoms): 11 s (90 k-points, 2 steps) and 20 s (54 k-points, 6 steps) on 16 vCPUs (AMD EPYC).", "r²SCAN single point with band energies (12 atoms, 48 k-points, bands at 78 k-points): 18 s on 16 vCPUs (AMD EPYC).", "r²SCAN single point with band energies (12 atoms, 48 k-points, bands at 4 k-points): 24 s on 4 vCPUs (AMD EPYC).", "Together these used 17 vCPU-minutes."]}}